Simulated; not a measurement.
{"formula": "BaSrNp2O6", "space_group": "Cmmm", "property": "orbital make-up of the electronic states", "method": {"name": "r²SCAN+U (U = 1 eV on Np), with Löwdin's projections of the states", "program": "dft", "known_error": "We haven't tested it with a U on an f shell, and without a U another choice of orbitals often changes a share by 10 to 60% of itself, and typically moves a centre by 0.1 eV, or by 0.3 for an early metal's d and 0.7 for a metal's p."}, "notes": ["The DFT code projects the states on free atoms' orbitals, made orthogonal by Löwdin's method, and our own script averages over energy, so counts and shares are approximate.", "A shell's centre is the mean energy of the middle 80% of its filled states, over all its element's atoms, and its marks are the means around their 10% and 90% points. Its count includes its share of the bonds, so a formally empty shell has one too.", "What a shell has below the lowest energy that is counted, as in the 2s bands of N, O and F, is left out, so its count can be short.", "Energies are from the valence-band top, and states are counted down to −12 eV, or −17 for Ba 5p. A shell may have gaps between its marks, so its centre is a mean and needn't be a level. Weight in a distant band can pull a mark far out, and the centre too.", "The U lowers the filled states of the shell that it acts on and raises the empty ones, so these figures depend on its size.", "In reality the 5f states of Np are much changed by spin–orbit coupling and by correlation, which are left out, so their figures are only a rough guide.", "The shares of the highest filled and the lowest empty state are means over any states that are degenerate with them. Those within 0.3 eV can differ, since a flatter band nearby can outweigh that state.", "The rest of the states lies in shells that aren't named, such as most elements' outer s, or in no orbital, as between the atoms. Most metals' empty p shells aren't projected on, so their neighbours' counts and shares take in part of that weight.", "The empty d shells of Ba and Sr are projected on for the shares, and not for the counts.", "The d shells of Ba, Sr and Np are wide enough to take in part of the neighbours' states, so their weight in the filled states can be too high.", "These states are calculated without spin–orbit coupling, which would split Ba 5p.", "The remaining notes are on the crystal's structure and ground state.", "The ground state's moments on neptunium are the spins alone, without the orbital moments that spin–orbit coupling brings. The real moments on neptunium, and their order, may be quite different, or they may vanish.", "With spin–orbit coupling a gap in r²SCAN+U is usually too narrow, so it needn't be nearer the real one than the gap without.", "r²SCAN+U can choose the wrong magnetic order, or give one to a crystal that really has none."], "caution": "The crystal's structure or ground state is in some doubt; see the notes after the results.", "values": {"filled_shells": {"Ba 5p": {"electrons_per_atom": 5.9, "centre_eV": -12.52, "lower_mark_eV": -12.7, "upper_mark_eV": -11.7}, "Np 6d": {"electrons_per_atom": 1.5, "centre_eV": -4.03, "lower_mark_eV": -4.8, "upper_mark_eV": -2.8}, "Np 5f": {"electrons_per_atom": 3.8, "centre_eV": -0.9, "lower_mark_eV": -3.4, "upper_mark_eV": -0.1}, "O 2p": {"electrons_per_atom": 4.9, "centre_eV": -3.21, "lower_mark_eV": -4.5, "upper_mark_eV": -2.1}}, "shares_within_0.3_eV_of_the_valence_band_top_percent": {"Np 5f": 85, "O 2p": 13, "Np 6d": 1, "Ba 5d": 1, "Sr 4d": 1, "the rest": 1}, "shares_within_0.3_eV_of_the_conduction_band_bottom_percent": {"Np 5f": 83, "Ba 5d": 6, "O 2p": 4, "Sr 4d": 4, "Np 6d": 2, "the rest": 2}, "shares_of_the_highest_filled_state_percent": {"Np 5f": 77, "O 2p": 22, "the rest": 1}, "shares_of_the_lowest_empty_state_percent": {"Np 5f": 80, "Ba 5d": 14, "Sr 4d": 3, "O 2p": 2, "the rest": 1}}, "structure": {"cell": {"a": 8.627, "b": 8.691, "c": 4.46}, "sites": [["Ba", "2a", 0, 0, 0], ["Sr", "2b", 0.5, 0, 0], ["Np", "4f", 0.25, 0.25, 0.5], ["O", "4e", 0.25, 0.25, 0], ["O", "4h", 0.3199, 0, 0.5], ["O", "4j", 0, 0.1853, 0.5]], "relaxed_in": "r²SCAN+U (U = 1 eV on Np)", "starting_structure": "a calculated one, made by putting other elements into a structure from the Materials Project or the Crystallography Open Database and relaxing it with the learned potential PET-OMat"}, "ground_state": {"method": "r²SCAN+U", "program": "dft", "energy_above_hull_meV_per_atom": 52, "magnetic_order": "antiferromagnetic"}, "notes_on_the_results": {"notes": ["The highest energy at which Ba 5p holds most of the states is −12.19 eV, and the next band begins 7.05 eV above that.", "The remaining notes are on the crystal's structure and ground state.", "The electrons with a U may settle in several states, and this is the lowest that a search found in this cell."]}, "run_times": {"this_property": ["r²SCAN+U single point with density of states, 2 runs (20 atoms, 48 k-points, 567-point k-mesh for the density of states, spin-polarised): 64 to 72 s each on 16 vCPUs (Intel Xeon).", "Of these, the runs added for the analysis of the shells (methods run: r²SCAN+U) used 19 vCPU-minutes.", "Of these, the runs added for the analysis of the band edges (methods run: r²SCAN+U) used 17 vCPU-minutes.", "A calculation may also rest on runs that weren't added for it."]}}